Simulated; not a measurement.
{"material": "amorphous Zr₀.₇P₀.₃O₁.₈₄N₀.₂ on 4H-SiC", "family": "amorphous insulators on GaN and silicon carbide", "design": {"channel": "4H-SiC", "host": "Zr", "guest": "P", "share": 0.3, "nitrogen": 0.1}, "what": "one periodic stack of amorphous Zr₀.₇P₀.₃O₁.₈₄N₀.₂ and 4H-SiC(0001), with two interfaces", "formula": "Zr23C120H24N8O71P10Si120", "method": "Quenched from the melt with the learned potential PET-MAD, and partly relaxed in r²SCAN with the channel's inner planes held. The barriers use this stack's line-up, HSE06 edges for the channel, and dielectric-dependent PBE0 edges for the vibrating glass. The channel is two mirrored halves, whose backs are capped with hydrogen and face each other across a gap.", "check_against_measurements": {"summary": "Barriers for holes were compared with 18 photoemission values from three groups, mostly of simple oxides on GaN. A change of insulator within one group's values was 0.63 eV off, against 1.03 eV for predicting no change, but among the metal oxides alone it was hardly better than predicting no change. Barriers for electrons failed the same check (1.6 eV off, no better than no change), and oxynitrides, the interface's own dipole and the other properties are unchecked.", "properties": {"barrier for holes": {"bar": "missed, with an error in a change of 0.63 eV, where 0.5 was allowed and predicting no change gives 1.03", "least_change_taken_as_resolved": "0.65 eV"}}, "failed": {"barrier for electrons": "an error in a change of 1.63 eV, against a bar of 0.50 and 1.60 for predicting no change"}}, "known_limit": "Against 12 measured cases on GaN and SiC, ten of this method's conduction edges were within about 0.8 eV, as often high as low. MgO's was about 3 eV too low, and that of an oxide of Al and Ti 1.5 eV too high. So a change in the barrier for electrons between insulators was no better than predicting none.", "caveats": ["By our own rule, a cell is partly crystallised if its cations' strongest Bragg peak is over half a perfect crystal's. Glassy ones have 0.15 to 0.4 of it, and some lie between.", "The hybrid's gaps of these glasses can miss those of real films by about 2 eV either way. Silica's is 9.9 eV against a measured 8.9 (Afanas'ev and Stesmans, 2000), and MgO's barriers on GaN are 2.3 eV for holes and 0.1 for electrons, against a measured 1.2 and 2.8 (Supardan and colleagues, 2019)."], "quench_ps": 14.1, "partly_crystallised": false, "strongest_bragg_peak_of_the_cations": 0.327, "barriers_ev": {"electrons": 0.448, "holes": 2.385}, "r2scan_gap_at_one_k_point_ev": 2.085, "largest_force_left_ev_angstrom": 0.12, "structure_from_learned_potential": {"lattice_angstrom": [[9.228, 5.328, 0.0], [-9.228, 5.328, 0.0], [0.0, 0.0, 45.706]], "sites_fractional": [["Si", 0.9967, 0.5021, 0.6], ["Si", 0.1643, 0.8401, 0.5986], ["Si", 0.9974, 0.0066, 0.6004], ["Si", 0.1642, 0.3382, 0.6013], ["Si", 0.3306, 0.6753, 0.6035], ["Si", 0.3323, 0.1713, 0.5985], ["Si", 0.4978, 0.5025, 0.6006], ["Si", 0.6634, 0.8339, 0.5995], ["Si", 0.4989, 0.0034, 0.5978], ["Si", 0.6629, 0.3374, 0.5973], ["Si", 0.831, 0.6745, 0.5991], ["Si", 0.8284, 0.1686, 0.5981], ["C", 0.1632, 0.6696, 0.5866], ["C", 0.333, 0.0048, 0.5849], ["C", 0.1636, 0.1711, 0.5864], ["C", 0.3307, 0.5048, 0.588], ["C", 0.4987, 0.8353, 0.586], ["C", 0.4976, 0.3378, 0.5848], ["C", 0.6622, 0.6682, 0.5857], ["C", 0.8301, 0.0012, 0.586], ["C", 0.6648, 0.1711, 0.5846], ["C", 0.832, 0.5055, 0.5862], ["C", 0.9976, 0.8403, 0.5858], ["C", 0.9983, 0.3353, 0.5862], ["Si", 0.1664, 0.6669, 0.5452], ["Si", 0.3333, 0.0007, 0.5441], ["Si", 0.1657, 0.1675, 0.5448], ["Si", 0.3326, 0.5011, 0.5457], ["Si", 0.4993, 0.8327, 0.5448], ["Si", 0.4994, 0.3343, 0.5441], ["Si", 0.6653, 0.6667, 0.5446], ["Si", 0.8328, 0.9997, 0.5445], ["Si", 0.6663, 0.1672, 0.5438], ["Si", 0.8335, 0.5013, 0.5446], ["Si", 0.9996, 0.8349, 0.5445], ["Si", 0.0005, 0.3339, 0.5447], ["C", 0.1667, 0.5, 0.5308], ["C", 0.3333, 0.8333, 0.5308], ["C", 0.1667, 1.0, 0.5308], ["C", 0.3333, 0.3333, 0.5308], ["C", 0.5, 0.6667, 0.5308], ["C", 0.5, 0.1667, 0.5308], ["C", 0.6667, 0.5, 0.5308], ["C", 0.8333, 0.8333, 0.5308], ["C", 0.6667, 1.0, 0.5308], ["C", 0.8333, 0.3333, 0.5308], ["C", 0.0, 0.6667, 0.5308], ["C", 0.0, 0.1667, 0.5308], ["Si", 0.1667, 0.5, 0.4894], ["Si", 0.3333, 0.8333, 0.4894], ["Si", 0.1667, 1.0, 0.4894], ["Si", 0.3333, 0.3333, 0.4894], ["Si", 0.5, 0.6667, 0.4894], ["Si", 0.5, 0.1667, 0.4894], ["Si", 0.6667, 0.5, 0.4894], ["Si", 0.8333, 0.8333, 0.4894], ["Si", 0.6667, 1.0, 0.4894], ["Si", 0.8333, 0.3333, 0.4894], ["Si", 0.0, 0.6667, 0.4894], ["Si", 0.0, 0.1667, 0.4894], ["C", 0.1667, 0.6667, 0.4756], ["C", 0.3333, 0.0, 0.4756], ["C", 0.1667, 0.1667, 0.4756], ["C", 0.3333, 0.5, 0.4756], ["C", 0.5, 0.8333, 0.4756], ["C", 0.5, 0.3333, 0.4756], ["C", 0.6667, 0.6667, 0.4756], ["C", 0.8333, 0.0, 0.4756], ["C", 0.6667, 0.1667, 0.4756], ["C", 0.8333, 0.5, 0.4756], ["C", 0.0, 0.8333, 0.4756], ["C", 0.0, 0.3333, 0.4756], ["Si", 0.1667, 0.6667, 0.4343], ["Si", 0.3333, 0.0, 0.4343], ["Si", 0.1667, 0.1667, 0.4343], ["Si", 0.3333, 0.5, 0.4343], ["Si", 0.5, 0.8333, 0.4343], ["Si", 0.5, 0.3333, 0.4343], ["Si", 0.6667, 0.6667, 0.4343], ["Si", 0.8333, 0.0, 0.4343], ["Si", 0.6667, 0.1667, 0.4343], ["Si", 0.8333, 0.5, 0.4343], ["Si", 0.0, 0.8333, 0.4343], ["Si", 0.0, 0.3333, 0.4343], ["C", 1.0, 0.5, 0.4207], ["C", 0.1667, 0.8333, 0.4207], ["C", 0.0, 0.0, 0.4207], ["C", 0.1667, 0.3333, 0.4207], ["C", 0.3333, 0.6667, 0.4207], ["C", 0.3333, 0.1667, 0.4207], ["C", 0.5, 0.5, 0.4207], ["C", 0.6667, 0.8333, 0.4207], ["C", 0.5, 1.0, 0.4207], ["C", 0.6667, 0.3333, 0.4207], ["C", 0.8333, 0.6667, 0.4207], ["C", 0.8333, 0.1667, 0.4207], ["Si", 1.0, 0.5, 0.3792], ["Si", 0.1667, 0.8333, 0.3792], ["Si", 0.0, 0.0, 0.3792], ["Si", 0.1667, 0.3333, 0.3792], ["Si", 0.3333, 0.6667, 0.3792], ["Si", 0.3333, 0.1667, 0.3792], ["Si", 0.5, 0.5, 0.3792], ["Si", 0.6667, 0.8333, 0.3792], ["Si", 0.5, 1.0, 0.3792], ["Si", 0.6667, 0.3333, 0.3792], ["Si", 0.8333, 0.6667, 0.3792], ["Si", 0.8333, 0.1667, 0.3792], ["C", 0.1667, 0.6667, 0.3654], ["C", 0.3333, 0.0, 0.3654], ["C", 0.1667, 0.1667, 0.3654], ["C", 0.3333, 0.5, 0.3654], ["C", 0.5, 0.8333, 0.3654], ["C", 0.5, 0.3333, 0.3654], ["C", 0.6667, 0.6667, 0.3654], ["C", 0.8333, 0.0, 0.3654], ["C", 0.6667, 0.1667, 0.3654], ["C", 0.8333, 0.5, 0.3654], ["C", 0.0, 0.8333, 0.3654], ["C", 0.0, 0.3333, 0.3654], ["H", 0.1667, 0.6667, 0.342], ["H", 0.3333, 0.0, 0.342], ["H", 0.1667, 0.1667, 0.342], ["H", 0.3333, 0.5, 0.342], ["H", 0.5, 0.8333, 0.342], ["H", 0.5, 0.3333, 0.342], ["H", 0.6667, 0.6667, 0.342], ["H", 0.8333, 0.0, 0.342], ["H", 0.6667, 0.1667, 0.342], ["H", 0.8333, 0.5, 0.342], ["H", 0.0, 0.8333, 0.342], ["H", 0.0, 0.3333, 0.342], ["Si", 0.0, 0.503, 0.9992], ["Si", 0.1695, 0.8308, 0.0019], ["Si", 0.0017, 0.9964, 0.999], ["Si", 0.1647, 0.3331, 0.9987], ["Si", 0.3349, 0.6672, 0.0009], ["Si", 0.3344, 0.1674, 0.0014], ["Si", 0.498, 0.4964, 0.9989], ["Si", 0.6649, 0.8326, 0.0009], ["Si", 0.5031, 0.9999, 0.999], ["Si", 0.6611, 0.3312, 0.9975], ["Si", 0.8299, 0.6691, 0.0003], ["Si", 0.8333, 0.1668, 0.9994], ["C", 0.1668, 0.6646, 0.0148], ["C", 0.3357, 0.0003, 0.0138], ["C", 0.1649, 0.1657, 0.0129], ["C", 0.3323, 0.4981, 0.013], ["C", 0.4999, 0.8339, 0.0144], ["C", 0.4994, 0.333, 0.0142], ["C", 0.6632, 0.6649, 0.0137], ["C", 0.8358, 0.9997, 0.0133], ["C", 0.6669, 0.1681, 0.013], ["C", 0.83, 0.4999, 0.0117], ["C", 0.0002, 0.8311, 0.014], ["C", 0.9992, 0.3347, 0.0127], ["Si", 0.1665, 0.666, 0.0555], ["Si", 0.3345, 0.0003, 0.0552], ["Si", 0.1659, 0.1667, 0.0547], ["Si", 0.333, 0.4993, 0.0547], ["Si", 0.5, 0.8338, 0.0553], ["Si", 0.5003, 0.3334, 0.055], ["Si", 0.6658, 0.666, 0.055], ["Si", 0.8341, 0.0002, 0.0547], ["Si", 0.6665, 0.1671, 0.0545], ["Si", 0.8324, 0.4997, 0.0542], ["Si", 0.9997, 0.8328, 0.0552], ["Si", 1.0, 0.3337, 0.0545], ["C", 0.1667, 0.5, 0.0687], ["C", 0.3333, 0.8333, 0.0687], ["C", 0.1667, 1.0, 0.0687], ["C", 0.3333, 0.3333, 0.0687], ["C", 0.5, 0.6667, 0.0687], ["C", 0.5, 0.1667, 0.0687], ["C", 0.6667, 0.5, 0.0687], ["C", 0.8333, 0.8333, 0.0687], ["C", 0.6667, 1.0, 0.0687], ["C", 0.8333, 0.3333, 0.0687], ["C", 0.0, 0.6667, 0.0687], ["C", 0.0, 0.1667, 0.0687], ["Si", 0.1667, 0.5, 0.1102], ["Si", 0.3333, 0.8333, 0.1102], ["Si", 0.1667, 1.0, 0.1102], ["Si", 0.3333, 0.3333, 0.1102], ["Si", 0.5, 0.6667, 0.1102], ["Si", 0.5, 0.1667, 0.1102], ["Si", 0.6667, 0.5, 0.1102], ["Si", 0.8333, 0.8333, 0.1102], ["Si", 0.6667, 1.0, 0.1102], ["Si", 0.8333, 0.3333, 0.1102], ["Si", 0.0, 0.6667, 0.1102], ["Si", 0.0, 0.1667, 0.1102], ["C", 0.1667, 0.6667, 0.124], ["C", 0.3333, 0.0, 0.124], ["C", 0.1667, 0.1667, 0.124], ["C", 0.3333, 0.5, 0.124], ["C", 0.5, 0.8333, 0.124], ["C", 0.5, 0.3333, 0.124], ["C", 0.6667, 0.6667, 0.124], ["C", 0.8333, 0.0, 0.124], ["C", 0.6667, 0.1667, 0.124], ["C", 0.8333, 0.5, 0.124], ["C", 0.0, 0.8333, 0.124], ["C", 0.0, 0.3333, 0.124], ["Si", 0.1667, 0.6667, 0.1653], ["Si", 0.3333, 0.0, 0.1653], ["Si", 0.1667, 0.1667, 0.1653], ["Si", 0.3333, 0.5, 0.1653], ["Si", 0.5, 0.8333, 0.1653], ["Si", 0.5, 0.3333, 0.1653], ["Si", 0.6667, 0.6667, 0.1653], ["Si", 0.8333, 0.0, 0.1653], ["Si", 0.6667, 0.1667, 0.1653], ["Si", 0.8333, 0.5, 0.1653], ["Si", 0.0, 0.8333, 0.1653], ["Si", 0.0, 0.3333, 0.1653], ["C", 1.0, 0.5, 0.1789], ["C", 0.1667, 0.8333, 0.1789], ["C", 0.0, 0.0, 0.1789], ["C", 0.1667, 0.3333, 0.1789], ["C", 0.3333, 0.6667, 0.1789], ["C", 0.3333, 0.1667, 0.1789], ["C", 0.5, 0.5, 0.1789], ["C", 0.6667, 0.8333, 0.1789], ["C", 0.5, 1.0, 0.1789], ["C", 0.6667, 0.3333, 0.1789], ["C", 0.8333, 0.6667, 0.1789], ["C", 0.8333, 0.1667, 0.1789], ["Si", 1.0, 0.5, 0.2204], ["Si", 0.1667, 0.8333, 0.2204], ["Si", 0.0, 0.0, 0.2204], ["Si", 0.1667, 0.3333, 0.2204], ["Si", 0.3333, 0.6667, 0.2204], ["Si", 0.3333, 0.1667, 0.2204], ["Si", 0.5, 0.5, 0.2204], ["Si", 0.6667, 0.8333, 0.2204], ["Si", 0.5, 1.0, 0.2204], ["Si", 0.6667, 0.3333, 0.2204], ["Si", 0.8333, 0.6667, 0.2204], ["Si", 0.8333, 0.1667, 0.2204], ["C", 0.1667, 0.6667, 0.2341], ["C", 0.3333, 0.0, 0.2341], ["C", 0.1667, 0.1667, 0.2341], ["C", 0.3333, 0.5, 0.2341], ["C", 0.5, 0.8333, 0.2341], ["C", 0.5, 0.3333, 0.2341], ["C", 0.6667, 0.6667, 0.2341], ["C", 0.8333, 0.0, 0.2341], ["C", 0.6667, 0.1667, 0.2341], ["C", 0.8333, 0.5, 0.2341], ["C", 0.0, 0.8333, 0.2341], ["C", 0.0, 0.3333, 0.2341], ["H", 0.1667, 0.6667, 0.2576], ["H", 0.3333, 0.0, 0.2576], ["H", 0.1667, 0.1667, 0.2576], ["H", 0.3333, 0.5, 0.2576], ["H", 0.5, 0.8333, 0.2576], ["H", 0.5, 0.3333, 0.2576], ["H", 0.6667, 0.6667, 0.2576], ["H", 0.8333, 0.0, 0.2576], ["H", 0.6667, 0.1667, 0.2576], ["H", 0.8333, 0.5, 0.2576], ["H", 0.0, 0.8333, 0.2576], ["H", 0.0, 0.3333, 0.2576], ["O", 0.1435, 0.7713, 0.6925], ["Zr", 0.31, 0.971, 0.8798], ["O", 0.8165, 0.1613, 0.6338], ["Zr", 0.3327, 0.3268, 0.6628], ["O", 0.7904, 0.2398, 0.7293], ["Zr", 0.3023, 0.8475, 0.6605], ["O", 0.8193, 0.6472, 0.8722], ["O", 0.1562, 0.7731, 0.7657], ["O", 0.0134, 0.5247, 0.9637], ["O", 0.5219, 0.751, 0.7639], ["O", 0.2433, 0.193, 0.7619], ["O", 0.5801, 0.0004, 0.7406], ["Zr", 0.476, 0.6507, 0.7202], ["O", 0.6092, 0.9803, 0.8283], ["O", 0.9915, 0.027, 0.6369], ["O", 0.7184, 0.5967, 0.7711], ["Zr", 0.5467, 0.6231, 0.7921], ["Zr", 0.7163, 0.6976, 0.6686], ["O", 0.8176, 0.8574, 0.9192], ["O", 0.1439, 0.1352, 0.6821], ["O", 0.3343, 0.6725, 0.9652], ["O", 0.3917, 0.6036, 0.8201], ["N", 0.0124, 0.9719, 0.9613], ["O", 0.7452, 0.2777, 0.677], ["O", 0.3321, 0.001, 0.7386], ["O", 0.4337, 0.0606, 0.8429], ["O", 0.2552, 0.8295, 0.9119], ["O", 0.4862, 0.0562, 0.7895], ["P", 0.3085, 0.6766, 0.8327], ["O", 0.5953, 0.4477, 0.896], ["O", 0.3338, 0.1901, 0.6337], ["N", 0.6369, 0.8367, 0.6974], ["O", 0.8873, 0.9962, 0.7589], ["O", 0.7704, 0.3084, 0.8295], ["O", 0.3335, 0.1641, 0.9652], ["P", 0.6526, 0.5609, 0.8719], ["O", 0.8584, 0.9431, 0.8553], ["O", 0.4955, 0.4809, 0.9636], ["O", 0.8229, 0.6945, 0.634], ["O", 0.9143, 0.8773, 0.6819], ["O", 0.509, 0.27, 0.6808], ["P", 0.9017, 0.8285, 0.9435], ["O", 0.3136, 0.6993, 0.7284], ["O", 0.4753, 0.3664, 0.7912], ["O", 0.9001, 0.5666, 0.8067], ["O", 0.9834, 0.4783, 0.6355], ["O", 0.1813, 0.478, 0.9184], ["Zr", 0.9598, 0.8643, 0.8805], ["O", 0.4016, 0.4722, 0.7541], ["Zr", 0.769, 0.0123, 0.7269], ["Zr", 0.9672, 0.3781, 0.8135], ["Zr", 0.0872, 0.7485, 0.8127], ["O", 0.1569, 0.0191, 0.8939], ["O", 0.6635, 0.8383, 0.9653], ["Zr", 0.5206, 0.1371, 0.7199], ["O", 0.9683, 0.1943, 0.8128], ["O", 0.295, 0.3188, 0.9203], ["O", 0.6689, 0.8361, 0.6367], ["P", 0.7961, 0.6271, 0.7411], ["O", 0.8251, 0.1571, 0.9637], ["N", 0.3395, 0.8187, 0.8111], ["N", 0.8872, 0.1046, 0.6839], ["O", 0.1599, 0.3375, 0.6389], ["P", 0.3965, 0.3252, 0.7607], ["N", 0.051, 0.9221, 0.798], ["O", 0.0217, 0.2035, 0.916], ["N", 0.8542, 0.5137, 0.7338], ["O", 0.7019, 0.7955, 0.8113], ["O", 0.506, 0.0069, 0.6335], ["Zr", 0.0946, 0.6346, 0.722], ["O", 0.1697, 0.8666, 0.6334], ["Zr", 0.6905, 0.4127, 0.8093], ["O", 0.4991, 0.4971, 0.6368], ["O", 0.7328, 0.5101, 0.675], ["Zr", 0.8961, 0.9822, 0.8054], ["P", 0.9866, 0.036, 0.6714], ["O", 0.8197, 0.6924, 0.9636], ["Zr", 0.6349, 0.8652, 0.8626], ["N", 0.1389, 0.5731, 0.83], ["P", 0.4747, 0.9873, 0.819], ["Zr", 0.1174, 0.9568, 0.7571], ["Zr", 0.3882, 0.8579, 0.7619], ["P", 0.8283, 0.3669, 0.7502], ["O", 0.5936, 0.6655, 0.875], ["O", 0.9687, 0.4043, 0.7673], ["O", 0.0603, 0.4616, 0.6987], ["Zr", 0.1828, 0.6469, 0.9384], ["O", 0.1571, 0.3317, 0.963], ["O", 0.6894, 0.6332, 0.719], ["O", 0.1128, 0.8368, 0.8539], ["O", 0.4836, 0.2994, 0.7375], ["O", 0.5179, 0.9961, 0.9631], ["O", 0.4162, 0.4997, 0.6906], ["P", 0.1566, 0.3248, 0.9279], ["Zr", 0.9714, 0.3375, 0.665], ["O", 0.4905, 0.9982, 0.6869], ["O", 0.9383, 0.7748, 0.7389], ["Zr", 0.6787, 0.995, 0.9403], ["O", 0.4073, 0.1214, 0.9126], ["N", 0.3289, 0.7035, 0.64], ["Zr", 0.4885, 0.3345, 0.9345], ["O", 0.6503, 0.3342, 0.6332], ["O", 0.9983, 0.791, 0.9236], ["O", 0.6989, 0.3144, 0.7708], ["O", 0.1849, 0.8297, 0.966], ["P", 0.6615, 0.3527, 0.6665], ["O", 0.3849, 0.7557, 0.8612], ["Zr", 0.212, 0.9918, 0.9379], ["O", 0.608, 0.4927, 0.8406], ["O", 0.6291, 0.9659, 0.8967], ["O", 0.6378, 0.3269, 0.9621], ["Zr", 0.655, 0.9933, 0.6619]]}, "structure_after_r2scan": {"lattice_angstrom": [[9.228, 5.328, 0.0], [-9.228, 5.328, 0.0], [0.0, 0.0, 45.706]], "sites_fractional": [["Si", 0.9973, 0.4977, 0.6003], ["Si", 0.1659, 0.8359, 0.5992], ["Si", 0.9993, 0.0021, 0.5999], ["Si", 0.1659, 0.334, 0.6011], ["Si", 0.3322, 0.6701, 0.6032], ["Si", 0.334, 0.1677, 0.5981], ["Si", 0.5001, 0.499, 0.6002], ["Si", 0.6652, 0.8298, 0.599], ["Si", 0.5014, 0.9996, 0.5982], ["Si", 0.6641, 0.3323, 0.5978], ["Si", 0.8326, 0.6698, 0.5992], ["Si", 0.83, 0.1648, 0.5983], ["C", 0.1639, 0.6658, 0.5869], ["C", 0.3346, 0.001, 0.5854], ["C", 0.1651, 0.1675, 0.5863], ["C", 0.3324, 0.5009, 0.5879], ["C", 0.4999, 0.8317, 0.5859], ["C", 0.4999, 0.3343, 0.585], ["C", 0.6645, 0.6649, 0.5856], ["C", 0.832, 0.9983, 0.5859], ["C", 0.6663, 0.1676, 0.5849], ["C", 0.8325, 0.501, 0.5866], ["C", 0.9993, 0.8362, 0.586], ["C", 0.9996, 0.332, 0.5864], ["Si", 0.1663, 0.6661, 0.5453], ["Si", 0.3337, 0.0001, 0.5443], ["Si", 0.166, 0.1669, 0.5447], ["Si", 0.3329, 0.5004, 0.5456], ["Si", 0.4995, 0.8322, 0.5447], ["Si", 0.5, 0.3337, 0.5441], ["Si", 0.6656, 0.666, 0.5444], ["Si", 0.8331, 0.9993, 0.5445], ["Si", 0.6664, 0.1666, 0.544], ["Si", 0.8335, 0.5005, 0.5447], ["Si", 0.9999, 0.834, 0.5446], ["Si", 0.0006, 0.3332, 0.5447], ["C", 0.1667, 0.5, 0.5308], ["C", 0.3333, 0.8333, 0.5308], ["C", 0.1667, 1.0, 0.5308], ["C", 0.3333, 0.3333, 0.5308], ["C", 0.5, 0.6667, 0.5308], ["C", 0.5, 0.1667, 0.5308], ["C", 0.6667, 0.5, 0.5308], ["C", 0.8333, 0.8333, 0.5308], ["C", 0.6667, 1.0, 0.5308], ["C", 0.8333, 0.3333, 0.5308], ["C", 0.0, 0.6667, 0.5308], ["C", 0.0, 0.1667, 0.5308], ["Si", 0.1667, 0.5, 0.4894], ["Si", 0.3333, 0.8333, 0.4894], ["Si", 0.1667, 1.0, 0.4894], ["Si", 0.3333, 0.3333, 0.4894], ["Si", 0.5, 0.6667, 0.4894], ["Si", 0.5, 0.1667, 0.4894], ["Si", 0.6667, 0.5, 0.4894], ["Si", 0.8333, 0.8333, 0.4894], ["Si", 0.6667, 1.0, 0.4894], ["Si", 0.8333, 0.3333, 0.4894], ["Si", 0.0, 0.6667, 0.4894], ["Si", 0.0, 0.1667, 0.4894], ["C", 0.1667, 0.6667, 0.4756], ["C", 0.3333, 0.0, 0.4756], ["C", 0.1667, 0.1667, 0.4756], ["C", 0.3333, 0.5, 0.4756], ["C", 0.5, 0.8333, 0.4756], ["C", 0.5, 0.3333, 0.4756], ["C", 0.6667, 0.6667, 0.4756], ["C", 0.8333, 0.0, 0.4756], ["C", 0.6667, 0.1667, 0.4756], ["C", 0.8333, 0.5, 0.4756], ["C", 0.0, 0.8333, 0.4756], ["C", 0.0, 0.3333, 0.4756], ["Si", 0.1667, 0.6667, 0.4343], ["Si", 0.3333, 0.0, 0.4343], ["Si", 0.1667, 0.1667, 0.4343], ["Si", 0.3333, 0.5, 0.4343], ["Si", 0.5, 0.8333, 0.4343], ["Si", 0.5, 0.3333, 0.4343], ["Si", 0.6667, 0.6667, 0.4343], ["Si", 0.8333, 0.0, 0.4343], ["Si", 0.6667, 0.1667, 0.4343], ["Si", 0.8333, 0.5, 0.4343], ["Si", 0.0, 0.8333, 0.4343], ["Si", 0.0, 0.3333, 0.4343], ["C", 1.0, 0.5, 0.4207], ["C", 0.1667, 0.8333, 0.4207], ["C", 0.0, 0.0, 0.4207], ["C", 0.1667, 0.3333, 0.4207], ["C", 0.3333, 0.6667, 0.4207], ["C", 0.3333, 0.1667, 0.4207], ["C", 0.5, 0.5, 0.4207], ["C", 0.6667, 0.8333, 0.4207], ["C", 0.5, 1.0, 0.4207], ["C", 0.6667, 0.3333, 0.4207], ["C", 0.8333, 0.6667, 0.4207], ["C", 0.8333, 0.1667, 0.4207], ["Si", 1.0, 0.5, 0.3792], ["Si", 0.1667, 0.8333, 0.3792], ["Si", 0.0, 0.0, 0.3792], ["Si", 0.1667, 0.3333, 0.3792], ["Si", 0.3333, 0.6667, 0.3792], ["Si", 0.3333, 0.1667, 0.3792], ["Si", 0.5, 0.5, 0.3792], ["Si", 0.6667, 0.8333, 0.3792], ["Si", 0.5, 1.0, 0.3792], ["Si", 0.6667, 0.3333, 0.3792], ["Si", 0.8333, 0.6667, 0.3792], ["Si", 0.8333, 0.1667, 0.3792], ["C", 0.1667, 0.6667, 0.3654], ["C", 0.3333, 0.0, 0.3654], ["C", 0.1667, 0.1667, 0.3654], ["C", 0.3333, 0.5, 0.3654], ["C", 0.5, 0.8333, 0.3654], ["C", 0.5, 0.3333, 0.3654], ["C", 0.6667, 0.6667, 0.3654], ["C", 0.8333, 0.0, 0.3654], ["C", 0.6667, 0.1667, 0.3654], ["C", 0.8333, 0.5, 0.3654], ["C", 0.0, 0.8333, 0.3654], ["C", 0.0, 0.3333, 0.3654], ["H", 0.1667, 0.6667, 0.342], ["H", 0.3333, 0.0, 0.342], ["H", 0.1667, 0.1667, 0.342], ["H", 0.3333, 0.5, 0.342], ["H", 0.5, 0.8333, 0.342], ["H", 0.5, 0.3333, 0.342], ["H", 0.6667, 0.6667, 0.342], ["H", 0.8333, 0.0, 0.342], ["H", 0.6667, 0.1667, 0.342], ["H", 0.8333, 0.5, 0.342], ["H", 0.0, 0.8333, 0.342], ["H", 0.0, 0.3333, 0.342], ["Si", 0.0015, 0.503, 0.9993], ["Si", 0.1711, 0.8307, 0.0022], ["Si", 0.0035, 0.996, 0.9984], ["Si", 0.1664, 0.333, 0.9988], ["Si", 0.3356, 0.6667, 0.0011], ["Si", 0.3355, 0.1676, 0.0017], ["Si", 0.4999, 0.4971, 0.9992], ["Si", 0.6665, 0.8337, 0.0007], ["Si", 0.5023, 0.0001, 0.0003], ["Si", 0.6632, 0.3312, 0.9983], ["Si", 0.832, 0.6692, 0.0], ["Si", 0.8346, 0.1674, 0.9998], ["C", 0.1681, 0.6646, 0.0149], ["C", 0.3357, 0.0007, 0.0143], ["C", 0.1659, 0.1658, 0.0128], ["C", 0.3336, 0.498, 0.0131], ["C", 0.5009, 0.8336, 0.0144], ["C", 0.5007, 0.3331, 0.0144], ["C", 0.6654, 0.6661, 0.0134], ["C", 0.8373, 0.0, 0.013], ["C", 0.668, 0.1679, 0.0135], ["C", 0.8318, 0.5005, 0.0118], ["C", 0.0015, 0.8309, 0.0138], ["C", 0.0009, 0.3348, 0.0127], ["Si", 0.1667, 0.6659, 0.0556], ["Si", 0.3343, 0.0003, 0.0554], ["Si", 0.1658, 0.1664, 0.0547], ["Si", 0.3332, 0.4992, 0.0547], ["Si", 0.5001, 0.8334, 0.0553], ["Si", 0.5003, 0.3333, 0.0552], ["Si", 0.666, 0.6662, 0.0549], ["Si", 0.8345, 0.0001, 0.0546], ["Si", 0.6667, 0.1671, 0.0548], ["Si", 0.8327, 0.4999, 0.0543], ["Si", 0.9998, 0.8327, 0.0551], ["Si", 0.0002, 0.3337, 0.0545], ["C", 0.1667, 0.5, 0.0687], ["C", 0.3333, 0.8333, 0.0687], ["C", 0.1667, 1.0, 0.0687], ["C", 0.3333, 0.3333, 0.0687], ["C", 0.5, 0.6667, 0.0687], ["C", 0.5, 0.1667, 0.0687], ["C", 0.6667, 0.5, 0.0687], ["C", 0.8333, 0.8333, 0.0687], ["C", 0.6667, 1.0, 0.0687], ["C", 0.8333, 0.3333, 0.0687], ["C", 0.0, 0.6667, 0.0687], ["C", 0.0, 0.1667, 0.0687], ["Si", 0.1667, 0.5, 0.1102], ["Si", 0.3333, 0.8333, 0.1102], ["Si", 0.1667, 1.0, 0.1102], ["Si", 0.3333, 0.3333, 0.1102], ["Si", 0.5, 0.6667, 0.1102], ["Si", 0.5, 0.1667, 0.1102], ["Si", 0.6667, 0.5, 0.1102], ["Si", 0.8333, 0.8333, 0.1102], ["Si", 0.6667, 1.0, 0.1102], ["Si", 0.8333, 0.3333, 0.1102], ["Si", 0.0, 0.6667, 0.1102], ["Si", 0.0, 0.1667, 0.1102], ["C", 0.1667, 0.6667, 0.124], ["C", 0.3333, 0.0, 0.124], ["C", 0.1667, 0.1667, 0.124], ["C", 0.3333, 0.5, 0.124], ["C", 0.5, 0.8333, 0.124], ["C", 0.5, 0.3333, 0.124], ["C", 0.6667, 0.6667, 0.124], ["C", 0.8333, 0.0, 0.124], ["C", 0.6667, 0.1667, 0.124], ["C", 0.8333, 0.5, 0.124], ["C", 0.0, 0.8333, 0.124], ["C", 0.0, 0.3333, 0.124], ["Si", 0.1667, 0.6667, 0.1653], ["Si", 0.3333, 0.0, 0.1653], ["Si", 0.1667, 0.1667, 0.1653], ["Si", 0.3333, 0.5, 0.1653], ["Si", 0.5, 0.8333, 0.1653], ["Si", 0.5, 0.3333, 0.1653], ["Si", 0.6667, 0.6667, 0.1653], ["Si", 0.8333, 0.0, 0.1653], ["Si", 0.6667, 0.1667, 0.1653], ["Si", 0.8333, 0.5, 0.1653], ["Si", 0.0, 0.8333, 0.1653], ["Si", 0.0, 0.3333, 0.1653], ["C", 1.0, 0.5, 0.1789], ["C", 0.1667, 0.8333, 0.1789], ["C", 0.0, 0.0, 0.1789], ["C", 0.1667, 0.3333, 0.1789], ["C", 0.3333, 0.6667, 0.1789], ["C", 0.3333, 0.1667, 0.1789], ["C", 0.5, 0.5, 0.1789], ["C", 0.6667, 0.8333, 0.1789], ["C", 0.5, 1.0, 0.1789], ["C", 0.6667, 0.3333, 0.1789], ["C", 0.8333, 0.6667, 0.1789], ["C", 0.8333, 0.1667, 0.1789], ["Si", 1.0, 0.5, 0.2204], ["Si", 0.1667, 0.8333, 0.2204], ["Si", 0.0, 0.0, 0.2204], ["Si", 0.1667, 0.3333, 0.2204], ["Si", 0.3333, 0.6667, 0.2204], ["Si", 0.3333, 0.1667, 0.2204], ["Si", 0.5, 0.5, 0.2204], ["Si", 0.6667, 0.8333, 0.2204], ["Si", 0.5, 1.0, 0.2204], ["Si", 0.6667, 0.3333, 0.2204], ["Si", 0.8333, 0.6667, 0.2204], ["Si", 0.8333, 0.1667, 0.2204], ["C", 0.1667, 0.6667, 0.2341], ["C", 0.3333, 0.0, 0.2341], ["C", 0.1667, 0.1667, 0.2341], ["C", 0.3333, 0.5, 0.2341], ["C", 0.5, 0.8333, 0.2341], ["C", 0.5, 0.3333, 0.2341], ["C", 0.6667, 0.6667, 0.2341], ["C", 0.8333, 0.0, 0.2341], ["C", 0.6667, 0.1667, 0.2341], ["C", 0.8333, 0.5, 0.2341], ["C", 0.0, 0.8333, 0.2341], ["C", 0.0, 0.3333, 0.2341], ["H", 0.1667, 0.6667, 0.2576], ["H", 0.3333, 0.0, 0.2576], ["H", 0.1667, 0.1667, 0.2576], ["H", 0.3333, 0.5, 0.2576], ["H", 0.5, 0.8333, 0.2576], ["H", 0.5, 0.3333, 0.2576], ["H", 0.6667, 0.6667, 0.2576], ["H", 0.8333, 0.0, 0.2576], ["H", 0.6667, 0.1667, 0.2576], ["H", 0.8333, 0.5, 0.2576], ["H", 0.0, 0.8333, 0.2576], ["H", 0.0, 0.3333, 0.2576], ["O", 0.1703, 0.7645, 0.6953], ["Zr", 0.337, 0.9766, 0.881], ["O", 0.8202, 0.1555, 0.6342], ["Zr", 0.3392, 0.3195, 0.6626], ["O", 0.8236, 0.222, 0.7302], ["Zr", 0.3111, 0.8376, 0.6603], ["O", 0.8479, 0.6284, 0.8739], ["O", 0.1907, 0.7618, 0.7681], ["O", 0.0162, 0.5243, 0.9639], ["O", 0.5467, 0.7321, 0.7648], ["O", 0.2808, 0.1778, 0.7621], ["O", 0.6105, 0.9837, 0.7404], ["Zr", 0.498, 0.6365, 0.7214], ["O", 0.6436, 0.9609, 0.8309], ["O", 0.9967, 0.017, 0.6366], ["O", 0.7505, 0.5724, 0.7724], ["Zr", 0.5773, 0.6038, 0.7922], ["Zr", 0.7155, 0.6777, 0.6687], ["O", 0.8296, 0.8459, 0.9168], ["O", 0.1514, 0.1278, 0.6815], ["O", 0.3346, 0.671, 0.9653], ["O", 0.4191, 0.5776, 0.8198], ["N", 0.0182, 0.9705, 0.9605], ["O", 0.742, 0.2617, 0.6794], ["O", 0.3646, 0.9875, 0.7403], ["O", 0.4661, 0.041, 0.8442], ["O", 0.2746, 0.8329, 0.9123], ["O", 0.5278, 0.0383, 0.7912], ["P", 0.3436, 0.6562, 0.8332], ["O", 0.6175, 0.4341, 0.8971], ["O", 0.3372, 0.1855, 0.6334], ["N", 0.6517, 0.8183, 0.6973], ["O", 0.923, 0.9783, 0.7576], ["O", 0.8107, 0.3051, 0.8323], ["O", 0.3375, 0.1639, 0.9655], ["P", 0.6813, 0.5461, 0.8729], ["O", 0.8811, 0.9255, 0.8551], ["O", 0.501, 0.4824, 0.9639], ["O", 0.8264, 0.6845, 0.6343], ["O", 0.9259, 0.8683, 0.6823], ["O", 0.5048, 0.2501, 0.6807], ["P", 0.9113, 0.8261, 0.9426], ["O", 0.3341, 0.6788, 0.7305], ["O", 0.5086, 0.3493, 0.7926], ["O", 0.9387, 0.5573, 0.8079], ["O", 0.9841, 0.4713, 0.636], ["O", 0.1889, 0.4783, 0.9187], ["Zr", 0.9841, 0.8495, 0.8799], ["O", 0.4373, 0.4536, 0.7543], ["Zr", 0.7986, 0.9934, 0.7258], ["Zr", 0.9993, 0.3672, 0.8131], ["Zr", 0.1256, 0.7373, 0.814], ["O", 0.1736, 0.0153, 0.8938], ["O", 0.6675, 0.8447, 0.9648], ["Zr", 0.5505, 0.1197, 0.72], ["O", 0.9911, 0.1795, 0.8109], ["O", 0.3036, 0.32, 0.9207], ["O", 0.6716, 0.8272, 0.636], ["P", 0.8227, 0.6064, 0.7417], ["O", 0.8256, 0.1601, 0.9641], ["N", 0.3762, 0.8012, 0.8125], ["N", 0.8943, 0.0917, 0.6833], ["O", 0.1626, 0.331, 0.6388], ["P", 0.4341, 0.3086, 0.7617], ["N", 0.0842, 0.9109, 0.7984], ["O", 0.0305, 0.2047, 0.9155], ["N", 0.8721, 0.4879, 0.7332], ["O", 0.7393, 0.7761, 0.8087], ["O", 0.5115, 0.9975, 0.634], ["Zr", 0.116, 0.621, 0.7236], ["O", 0.1743, 0.8566, 0.6343], ["Zr", 0.7281, 0.4037, 0.8107], ["O", 0.5037, 0.4916, 0.6365], ["O", 0.7293, 0.492, 0.6757], ["Zr", 0.9252, 0.9669, 0.8046], ["P", 0.9948, 0.0241, 0.6709], ["O", 0.8246, 0.6928, 0.9631], ["Zr", 0.6635, 0.8556, 0.8674], ["N", 0.1724, 0.5593, 0.8306], ["P", 0.5101, 0.9679, 0.8208], ["Zr", 0.147, 0.9418, 0.7575], ["Zr", 0.4195, 0.8431, 0.7629], ["P", 0.8647, 0.3512, 0.7505], ["O", 0.6247, 0.6522, 0.8754], ["O", 0.0147, 0.4041, 0.7654], ["O", 0.0781, 0.4516, 0.6979], ["Zr", 0.1845, 0.6448, 0.9385], ["O", 0.1606, 0.3291, 0.963], ["O", 0.7184, 0.6261, 0.7215], ["O", 0.1437, 0.83, 0.8547], ["O", 0.5291, 0.2844, 0.7401], ["O", 0.5119, 0.9977, 0.9642], ["O", 0.4507, 0.4936, 0.6905], ["P", 0.164, 0.3251, 0.928], ["Zr", 0.9794, 0.3302, 0.6644], ["O", 0.5024, 0.9768, 0.6876], ["O", 0.9725, 0.7478, 0.7397], ["Zr", 0.6724, 0.0011, 0.9418], ["O", 0.4229, 0.124, 0.9137], ["N", 0.3328, 0.6914, 0.64], ["Zr", 0.4976, 0.3366, 0.9355], ["O", 0.6529, 0.3197, 0.6339], ["O", 0.0142, 0.7882, 0.9243], ["O", 0.7515, 0.2991, 0.7749], ["O", 0.1916, 0.8302, 0.9664], ["P", 0.6578, 0.3341, 0.6672], ["O", 0.4217, 0.7292, 0.8619], ["Zr", 0.2229, 0.9922, 0.9383], ["O", 0.6383, 0.4772, 0.8418], ["O", 0.6357, 0.9614, 0.8981], ["O", 0.6429, 0.3263, 0.9628], ["Zr", 0.6647, 0.9804, 0.6615]]}, "definitions": "The barrier for holes is the channel's valence edge less the insulator's, and that for electrons is the insulator's conduction edge less the channel's. By our own rule, the glass's valence edge passes over one filled level for every 20 anions, which in oxides usually puts it 0.2 to 0.7 eV under the highest, and with nitrogen can put it further. Its conduction edge passes over up to as many empty levels that are spread over fewer than ten atoms.", "run_times": ["r²SCAN and HSE06 on the channel's crystal (8 atoms): 8 s on 16 vCPUs (Intel Xeon).", "melt, quench and vibrations of the glass with PET-MAD, 6 runs (101 atoms): 895 to 1,616 s each on 4 vCPUs (AMD EPYC, Intel Xeon).", "r²SCAN relaxation of the glass in the DFT code, 6 runs (101 atoms): 253 to 1,035 s each on 16 vCPUs (Intel Xeon).", "levels of the glass in the DFT code, once with HSE06 and twice with dielectric-dependent PBE0, 6 runs (101 atoms): 325 to 473 s each on 16 vCPUs (Intel Xeon).", "melt and quench of the insulator on the channel with PET-MAD, 10 runs (280 atoms): 1,413 to 1,715 s each on 16 vCPUs (AMD EPYC).", "r²SCAN relaxation of the stack in the DFT code, 10 runs (376 atoms): 266 to 658 s each on 16 vCPUs (Intel Xeon)."]}